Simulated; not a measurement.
{"formula": "Ti2AgAl", "space_group": "P4/mmm", "property": "magnetic ground state among collinear orders", "method": {"name": "r²SCAN", "program": "dft", "known_error": "On metals with no moment on V to Ni or in an f shell in our tests, it told rightly whether a magnet has a net moment or is an antiferromagnet in 4 of 7, gave moments to 7 of 18 that have no magnetic order, and made weak magnets' moments several times too large. Its competing phases and elements may have used any of our builds. Put on one zero, their energies agreed within 0.13 meV per atom in nine of ten, but about one magnetic run in fifty ended in another state."}, "notes": ["The moments are spins alone, and a site's is that within a sphere whose radius is about 0.4 of its atom's shortest bond.", "r²SCAN can give a metal moments that are too large, or that the real one lacks, and can choose the wrong order."], "caution": "Some of these results are doubtful; see the notes after them.", "structure": {"cell": {"a": 2.854, "c": 8.147}, "sites": [["Ti", "2g", 0, 0, 0.258], ["Ag", "1c", 0.5, 0.5, 0], ["Al", "1d", 0.5, 0.5, 0.5]], "relaxed_in": "r²SCAN", "starting_structure": "a calculated one from the Alexandria database"}, "values": {"magnetic_order": "antiferromagnetic", "kind_of_order_is_decided_in_this_method": false, "net_moment_μB_per_formula_unit": 0.0, "site_moments_μB": {"Ti": [0.75, -0.75], "Al": [0.04, -0.04]}, "list_of_orders": [{"order": "the ground state's order (spins opposed in none of the Ti–Ti pairs at 2.85 Å, none at 3.94 Å and all at 4.20 Å)", "energy_meV_per_magnetic_atom": -2.6}, {"order": "parallel spins", "energy_meV_per_magnetic_atom": 0}, {"order": "spins opposed in none of the Ti–Ti pairs at 2.85 Å, all at 3.94 Å and all at 4.20 Å", "energy_meV_per_magnetic_atom": 6.3}, {"order": "spins opposed in none of the Ti–Ti pairs at 2.85 Å, all at 3.94 Å and none at 4.20 Å", "energy_meV_per_magnetic_atom": 7.9}, {"order": "spins opposed in all of the Ti–Ti pairs at 2.85 Å, all at 3.94 Å and none at 4.20 Å (0.2 μB on Ti)", "energy_meV_per_magnetic_atom": 41}]}, "ground_state": {"method": "r²SCAN", "program": "dft", "energy_above_hull_meV_per_atom": 51}, "notes_on_the_results": {"notes": ["By their coarse meshes of k-points, the list's energies can be several meV off.", "The magnetic order is undecided, since the lowest states are too close to rank with confidence. One of them has a net moment of 1.8 μB per formula unit, and the values are for another. Spins are parallel out to 4.04 Å, and opposed in all of the Ti–Ti pairs at 4.20 Å and in none at 4.87 Å. The spins form (001) layers 3.9 to 4.2 Å apart, two up and two down.", "This is the lowest state found from 13 collinear starts. The list's distances and energies, per Ti, are from rougher runs with fewer k-points, on the structure relaxed from parallel spins. With the full k-points, and relaxed only where that promised a gain, this state lies 3.6 meV per Ti below parallel spins. Relaxing this order promised next to no gain, so its structure is the one to which the parallel start relaxed. The list leaves out further states, from +18.5 up."]}}